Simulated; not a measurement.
{"material": "amorphous Ge₂₄Sb₈Te₆₈", "nominal_atomic_percent": {"Ge": 24.0, "Sb": 8.0, "Te": 68.0}, "how_its_cells_were_made": "A learned potential (a NEP) cooled 6 melts of about 100 atoms (starting temperature 1200 K) at 0.7 to 2.1 K/ps, under 0.3 GPa, and another, PET-MAD, annealed them. VASP, in r²SCAN+rVV10 without spin, then relaxed each glass's atoms and volume at 0 K. The melts were cooled under a load, which was chosen to bring six trial glasses near their measured densities. So fast a quench leaves more disorder than a real glass has, and the composition may really crystallise or unmix.", "cell": "Number 2 of 6. One cell's values scatter about the glass's.", "atoms_in_the_cell": {"Ge": 24, "Sb": 8, "Te": 68}, "structure": {"method": "A learned potential's quench, last relaxed in r²SCAN+rVV10 by our DFT code.", "cubic_cell_side_angstrom": 15.134, "positions_angstrom": {"Ge": [[4.83, 5.99, 3.68], [5.11, 10.14, 14.58], [1.32, 5.87, 8.85], [15.12, 0.13, 4.56], [5.89, 11.77, 2.6], [12.33, 7.92, 10.37], [12.93, 4.63, 1.27], [2.88, 9.0, 2.78], [7.26, 13.84, 11.8], [7.75, 6.67, 9.9], [12.84, 13.48, 3.01], [7.24, 10.04, 10.83], [10.25, 2.86, 14.64], [12.65, 4.91, 8.2], [4.24, 7.47, 11.98], [3.23, 13.73, 5.82], [4.41, 7.26, 1.4], [13.39, 7.63, 3.58], [13.25, 10.87, 8.31], [0.33, 14.73, 12.46], [7.19, 14.16, 5.29], [12.48, 10.43, 13.9], [6.13, 14.08, 7.61], [3.84, 7.84, 6.32]], "Sb": [[0.4, 11.39, 4.82], [7.46, 15.08, 1.27], [7.13, 2.8, 12.88], [2.6, 14.41, 9.49], [7.53, 9.8, 4.5], [2.06, 2.95, 11.14], [9.79, 10.89, 10.4], [4.1, 14.61, 13.49]], "Te": [[2.3, 3.51, 8.34], [1.55, 2.2, 4.81], [6.4, 8.95, 8.59], [0.22, 9.27, 2.46], [10.93, 10.48, 1.02], [13.19, 2.52, 7.36], [6.31, 7.06, 5.68], [8.52, 1.33, 5.35], [14.46, 6.53, 7.26], [12.51, 0.46, 4.53], [4.68, 4.85, 12.51], [5.29, 1.41, 0.19], [9.42, 12.44, 12.66], [3.62, 10.17, 5.07], [11.33, 2.65, 1.85], [11.96, 7.15, 1.18], [13.44, 11.45, 10.84], [6.64, 8.52, 1.19], [5.41, 14.41, 3.37], [7.42, 2.69, 3.19], [3.46, 11.25, 1.42], [0.88, 5.82, 11.39], [14.68, 8.87, 11.17], [10.99, 13.23, 1.15], [0.26, 13.73, 2.32], [3.03, 8.33, 14.19], [4.33, 0.82, 7.07], [14.3, 4.05, 14.24], [7.04, 3.07, 8.8], [10.08, 8.42, 4.33], [13.35, 14.04, 13.79], [15.06, 1.16, 10.41], [5.49, 11.79, 11.48], [11.56, 8.86, 8.04], [10.21, 5.36, 7.45], [9.02, 12.47, 4.54], [10.9, 1.37, 8.39], [14.72, 11.94, 14.91], [6.98, 7.85, 12.33], [4.38, 4.79, 0.27], [1.63, 5.03, 1.51], [5.44, 5.27, 9.38], [1.45, 2.3, 2.02], [1.81, 0.97, 14.13], [12.1, 12.97, 7.31], [11.84, 14.35, 9.84], [4.56, 0.82, 10.97], [12.25, 2.6, 12.98], [14.37, 5.05, 3.4], [8.83, 3.78, 10.77], [8.39, 4.68, 14.59], [8.98, 6.03, 3.49], [13.61, 7.94, 14.1], [10.55, 8.76, 12.09], [8.18, 14.17, 9.22], [4.97, 3.43, 4.2], [2.49, 6.1, 4.93], [9.1, 0.74, 13.71], [12.23, 5.35, 10.74], [12.68, 11.35, 4.6], [7.98, 10.84, 7.05], [4.18, 12.31, 8.06], [10.7, 4.38, 4.9], [3.05, 7.87, 8.81], [0.43, 10.08, 7.35], [1.94, 12.76, 11.8], [7.1, 12.46, 0.28], [0.6, 13.84, 6.7]]}}, "density": {"method": "The volume that VASP's r²SCAN+rVV10 gave after the learned potential's quench.", "known_error": "It was about 4% under the measured density in 32 chalcogenide glasses and films.", "g_per_cm3": 5.46}, "thermal_conductivity": {"method": "Calculated by the harmonic theory of Allen and Feldman, in r²SCAN+rVV10 without spin, by our plane-wave PAW DFT code. That relaxed the cell's atoms again at its volume, to 0.003 eV/Å, and found its force constants by perturbation theory, at 300 eV and Γ. They were interpolated to 4×4×4 wavevectors. The long-ranged forces of the Born charges are left out in this cell, where the filled and empty levels at that k-point, which may be a defect's, lie within 0.5 eV, and the levels there are smeared by 0.05 eV. A mode's diffusivity sums its couplings to the others by the heat flux, and we gave that sum's delta function a Gaussian's standard deviation of 0.28 meV, which is four spacings of the lower half of the modes. The modes have Bose–Einstein statistics, and the structure is frozen at every temperature. Anharmonicity, the long free paths of sound waves, any electrons' heat and a film's interfaces are left out.", "known_error": "It usually reads low, and it failed its check on changes. For about 35 chalcogenide glasses and films at room temperature, it gave a median of about 0.75 of the measured value, and 0.6 to 1.15 for eight in ten. Most bulk selenides read about 0.7, as did Ge₂Sb₂Te₅, the best-measured film, while one laboratory's films and two Te-rich glasses mostly read high. It followed the changes among bulk Ge–Ga–Se glasses, but among like tellurides it did worse than assuming none. Other temperatures are unchecked, and many such glasses soften or crystallise below 600 K.", "at_300_k_w_per_m_k": 0.124, "along_x_y_and_z_at_300_k_w_per_m_k": [0.104, 0.141, 0.127], "by_temperature_w_per_m_k": {"100 K": 0.118, "150 K": 0.121, "200 K": 0.123, "250 K": 0.124, "300 K": 0.124, "400 K": 0.124, "500 K": 0.124, "600 K": 0.125}}, "notes_on_the_results": {"remarks": ["2 of the 6 melts showed Bragg peaks at first, and ended amorphous only when cooled again, faster."]}, "run_times": ["r²SCAN+rVV10 relaxation, perturbation theory and Allen–Feldman sums in our DFT code (100 atoms): 3,062 s on 16 vCPUs (AMD EPYC)."]}